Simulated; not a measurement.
{"formula": "Cs2PaNpSe4", "space_group": "P2/m", "property": "Bader charges", "method": {"name": "r²SCAN+rVV10, with Bader's analysis of the density", "program": "our DFT code", "known_error": "In our tests on over 100 crystals, our DFT code's and VASP's mean charges of an element differed by 0.01 e in the median, and by about 0.3 e at most, in perchlorates, where our DFT code's match a calculation with all the electrons."}, "notes": ["A Bader charge is not an oxidation state: in a salt it's usually smaller, and in an alloy it also counts how the atoms share the space.", "Our own script averages the atoms' charges, and gives any maximum of the density on a bond between two like atoms of a non-metal or metalloid to those atoms.", "Electrons between the atoms, as in an electride, count as an atom's unless the density has a maximum there.", "The values leave out spin–orbit coupling.", "The remaining notes are on the crystal's structure and ground state.", "Few compounds of Pa have been made, so a missing competing phase is likelier than usual.", "A partly filled 5f shell has several states in r²SCAN, and a calculation can end in one that is up to 0.1 eV per atom above the lowest, with another gap and another ranking of the magnetic orders.", "The ground state's moments on protactinium and neptunium are the spins alone, without the orbital moments that spin–orbit coupling brings. The real moments on protactinium and neptunium, and their order, may be quite different, or they may vanish.", "r²SCAN puts the filled 5f levels of protactinium and neptunium too high and the empty ones too low, which can close a gap.", "r²SCAN+rVV10 can give a metal moments that are too large, or that the real one lacks, and can choose the wrong order."], "caution": "The crystal's structure or ground state is in some doubt; see the notes after the results.", "structure": {"cell": {"a": 7.409, "b": 4.227, "c": 8.755, "beta": 105.91}, "sites": [["Cs", "1a", 0, 0, 0], ["Cs", "1e", 0.5, 0.5, 0], ["Pa", "1f", 0, 0.5, 0.5], ["Np", "1g", 0.5, 0, 0.5], ["Se", "2m", 0.2282, 0, 0.6927], ["Se", "2n", 0.2631, 0.5, 0.3072]], "relaxed_in": "r²SCAN+rVV10", "starting_structure": "a calculated one from the Alexandria database"}, "values": {"mean_charges_e": {"Cs": 0.75, "Pa": 1.95, "Np": 1.72, "Se": -1.29}, "mean_basin_volumes_Å3": {"Cs": 37.1, "Pa": 22.7, "Np": 22.8, "Se": 36.0}}, "ground_state": {"method": "r²SCAN+rVV10", "program": "our DFT code", "energy_above_hull_meV_per_atom": 9, "magnetic_order": "antiferromagnetic", "kind_of_order_is_decided_in_this_method": false}, "notes_on_the_results": {"notes": ["The remaining notes are on the crystal's structure and ground state.", "The magnetic order is undecided, since the lowest states are too close to rank with confidence."]}, "run_times": {"this_property": ["Our DFT code, r²SCAN+rVV10 single point with Bader charges (16 atoms, 168 k-points, spin-polarised): 7.1 min on 16 vCPUs (Intel Xeon)."]}}